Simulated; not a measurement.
{"formula": "LiCa7Ge3H3", "space_group": "Pnma", "property": "spin–orbit splittings at the band edges", "method": {"name": "r²SCAN with spin–orbit coupling", "program": "dft", "known_error": "In our tests on 11 semiconductors with no atom heavier than tellurium, r²SCAN's split-off energies were typically 5% under the measured ones (in Carrier and Wei, arXiv:cond-mat/0403409), while its gaps are usually too narrow, and its spin splittings have had only one test against measurement (Sakano et al., arXiv:1205.3005)."}, "notes": ["The bands, and so the gap, were made self-consistent with spin–orbit coupling, with no atom moved.", "The crystal has an inversion, which with time reversal keeps every level twofold, so no band's spins are split."], "structure": {"cell": {"a": 9.822, "b": 13.714, "c": 8.727}, "sites": [["Li", "4c", 0.135, 0.25, 0.2443], ["Ca", "4c", 0.3838, 0.25, 0.8047], ["Ca", "8d", 0.0892, 0.1101, 0.945], ["Ca", "8d", 0.1135, 0.6105, 0.6698], ["Ca", "8d", 0.1847, 0.119, 0.5457], ["Ge", "4c", 0.3929, 0.25, 0.4235], ["Ge", "8d", 0.1317, 0.5251, 0.2875], ["H", "4c", 0.0234, 0.25, 0.4597], ["H", "4c", 0.1334, 0.25, 0.748], ["H", "4c", 0.2479, 0.25, 0.0408]], "relaxed_in": "r²SCAN", "starting_structure": "a calculated one from the Materials Project"}, "values": {"r²SCAN_gap_without_the_coupling_eV": 1.0, "r²SCAN_gap_with_the_coupling_eV": 0.99, "valence_top_at": "Γ", "conduction_bottom_at": "Γ", "valence_spin_splitting_meV": 0, "valence_spin_splitting_coefficient_α_eV_Å": 0, "conduction_spin_splitting_meV": 0, "conduction_spin_splitting_coefficient_α_eV_Å": 0}, "ground_state": {"method": "r²SCAN", "program": "dft", "energy_above_hull_meV_per_atom": 0, "magnetic_order": "none"}, "notes_on_the_results": {"notes": ["Without the coupling, neither edge is a threefold level that lies clear of the other bands, so no split-off energy is given.", "The remaining notes are on the crystal's structure and ground state.", "At its size, the gap in r²SCAN is typically 20 to 40% too narrow, by our tests, and can be under half the real one."]}, "run_times": {"this_property": ["r²SCAN+SOC single point with band energies (56 atoms, 8 k-points, with a search for the band edges over many further k-points): 96 s on 16 vCPUs (Intel Xeon)."]}}